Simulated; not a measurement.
{"material": "amorphous Nb₀.₇B₀.₃O₂.₂ on Si", "family": "amorphous insulators on silicon, germanium and other cubic channels", "design": {"channel": "Si", "host": "Nb", "guest": "B", "share": 0.3, "nitrogen": 0}, "what": "one cell of amorphous Nb₀.₇B₀.₃O₂.₂", "formula": "Nb24B10O75", "method": "Quenched from the melt with the learned potential PET-MAD, which also gave the vibrations, and relaxed with its cell in r²SCAN (our DFT code). The gap with vibrations is from one snapshot, so its difference from the gap at rest is noisy. A gap is at Γ. It passes over one filled level for every 20 anions, and up to as many empty ones that are spread over fewer than ten atoms. Our DFT code is version 0.2.0, and VASP is version 6.6.1, in our patched build r10. PET-MAD gives forces in two ways, as the gradient of its energy and by a quicker direct prediction, which needn't agree with it. This cell was quenched with the gradient, and the glasses in the method's own check against measurements with the direct forces. The optical permittivity is from r²SCAN in VASP.", "check_against_measurements": {"summary": "This method failed its check, against internal photoemission from one group on 12 channels and photoemission from seven groups on silicon. Between channels, a change in the insulator's conduction edge over the channel's valence edge was 0.68 eV off (root mean square), where 0.5 was allowed and predicting no change gives 0.70. A change of insulator was 0.69 eV off for electrons, against 0.64, and 0.87 for holes, against 0.92. Without silica, both were about twice as far off as predicting no change. Against internal photoemission, the conduction edges of insulators other than silica lay 0.5 eV too low on silicon, on average, and 0.5 eV too high on germanium. Barriers for holes were 0.7 eV too high on average, and Al₂O₃'s and HfO₂'s on silicon 0.9 to 2.3 eV too high. Nine of the alloy channels weren't compared, SiGe among them. The channel's gap, which the barrier for electrons subtracts, is unchecked, as are the density, the permittivity and the bonds.", "properties": {}}, "caveats": ["By our own rule, a cell is partly crystallised if its cations' strongest Bragg peak is over half a perfect crystal's. Glassy ones have 0.15 to 0.4 of it, and some lie between.", "The hybrid's gaps of these glasses can miss those of real films by about 2 eV either way. Silica's is 9.9 eV against a measured 8.9 (Afanas'ev and Stesmans, 2000)."], "quench_ps": 13.8, "partly_crystallised": false, "density_g_cm3": 3.228, "optical_permittivity_zz": 3.532, "gap_ev": {"r2scan": 3.56, "hse06": 4.598, "dielectric_dependent_pbe0": 5.667, "dielectric_dependent_pbe0_with_vibrations": 5.365}, "cations": {"B": {"anions_around": 3.0, "median_bond_angstrom": 1.368}, "Nb": {"anions_around": 5.208, "median_bond_angstrom": 1.923}}, "largest_force_left_ev_angstrom": 0.105, "structure_from_learned_potential": {"lattice_angstrom": [[12.339, 0.0, 0.0], [0.0, 12.339, 0.0], [0.0, 0.0, 12.339]], "sites_fractional": [["O", 0.2846, 0.4163, 0.1565], ["O", 0.6161, 0.6257, 0.0331], ["O", 0.7806, 0.3961, 0.1753], ["O", 0.9967, 0.0081, 0.9155], ["O", 0.9448, 0.9594, 0.7058], ["O", 0.6839, 0.0927, 0.3759], ["O", 0.2292, 0.0465, 0.0863], ["O", 0.7925, 0.0765, 0.0071], ["Nb", 0.8873, 0.0094, 0.5764], ["O", 0.422, 0.7768, 0.764], ["Nb", 0.4179, 0.365, 0.1939], ["O", 0.9851, 0.5235, 0.2343], ["O", 0.1154, 0.2914, 0.9624], ["Nb", 0.54, 0.6248, 0.1826], ["Nb", 0.6432, 0.5437, 0.913], ["O", 0.5537, 0.4479, 0.5287], ["B", 0.0646, 0.2754, 0.06], ["O", 0.4055, 0.6545, 0.1453], ["O", 0.9769, 0.5781, 0.8316], ["O", 0.6218, 0.1979, 0.5417], ["B", 0.8792, 0.2525, 0.6302], ["Nb", 0.14, 0.4698, 0.2178], ["Nb", 0.6766, 0.7729, 0.3484], ["O", 0.8309, 0.421, 0.3968], ["O", 0.6059, 0.7676, 0.2138], ["O", 0.3157, 0.5179, 0.5163], ["Nb", 0.0903, 0.6528, 0.7513], ["O", 0.5774, 0.4165, 0.9394], ["O", 0.3976, 0.9662, 0.8428], ["O", 0.6101, 0.8894, 0.4349], ["B", 0.7192, 0.3029, 0.1786], ["O", 0.1478, 0.5282, 0.6725], ["O", 0.1703, 0.4352, 0.356], ["O", 0.4171, 0.2734, 0.515], ["Nb", 0.2563, 0.7428, 0.1247], ["O", 0.5431, 0.0238, 0.6615], ["B", 0.7357, 0.3001, 0.7601], ["O", 0.687, 0.2541, 0.2724], ["O", 0.1107, 0.0796, 0.6975], ["B", 0.8678, 0.5858, 0.8147], ["O", 0.4677, 0.2892, 0.0666], ["O", 0.2333, 0.1486, 0.496], ["O", 0.148, 0.8405, 0.1223], ["Nb", 0.361, 0.1649, 0.4185], ["Nb", 0.2003, 0.184, 0.6529], ["B", 0.1753, 0.2334, 0.8897], ["B", 0.7273, 0.1924, 0.355], ["O", 0.4631, 0.0619, 0.4612], ["O", 0.5304, 0.1314, 0.9072], ["O", 0.5663, 0.5888, 0.7898], ["Nb", 0.7894, 0.7138, 0.5935], ["O", 0.0393, 0.6997, 0.6115], ["Nb", 0.5246, 0.7, 0.6904], ["Nb", 0.0679, 0.9393, 0.7957], ["O", 0.7987, 0.8482, 0.3221], ["O", 0.0649, 0.5609, 0.4789], ["O", 0.7395, 0.0232, 0.5862], ["O", 0.8358, 0.2604, 0.731], ["O", 0.5386, 0.4694, 0.1772], ["O", 0.6984, 0.2699, 0.8593], ["O", 0.0997, 0.9766, 0.2935], ["O", 0.652, 0.7715, 0.6715], ["Nb", 0.5891, 0.256, 0.9686], ["B", 0.999, 0.6314, 0.5313], ["O", 0.0783, 0.3498, 0.1409], ["O", 0.8459, 0.842, 0.5692], ["O", 0.9437, 0.9805, 0.4402], ["O", 0.1848, 0.6108, 0.1693], ["O", 0.9254, 0.1582, 0.5976], ["O", 0.6736, 0.3615, 0.6924], ["O", 0.0069, 0.7691, 0.3146], ["B", 0.2154, 0.0443, 0.9771], ["Nb", 0.6096, 0.0291, 0.4977], ["O", 0.2061, 0.8871, 0.7327], ["O", 0.5309, 0.6271, 0.3449], ["O", 0.4692, 0.6593, 0.561], ["O", 0.0319, 0.7963, 0.8128], ["O", 0.1556, 0.3249, 0.5765], ["O", 0.3309, 0.1166, 0.6917], ["O", 0.8119, 0.2287, 0.4175], ["Nb", 0.9247, 0.0545, 0.0426], ["O", 0.6939, 0.6857, 0.4772], ["O", 0.755, 0.6204, 0.2715], ["Nb", 0.4614, 0.0854, 0.7668], ["O", 0.2187, 0.6917, 0.8122], ["Nb", 0.3012, 0.8422, 0.8425], ["O", 0.397, 0.247, 0.2875], ["O", 0.6868, 0.256, 0.0843], ["O", 0.2241, 0.1371, 0.9176], ["O", 0.8918, 0.6272, 0.5107], ["O", 0.4899, 0.2452, 0.7318], ["Nb", 0.5492, 0.3044, 0.6062], ["Nb", 0.1753, 0.4668, 0.5335], ["Nb", 0.46, 0.533, 0.4496], ["Nb", 0.9573, 0.8984, 0.3034], ["O", 0.9238, 0.9533, 0.1588], ["B", 0.8403, 0.3287, 0.4573], ["O", 0.3184, 0.8386, 0.2301], ["O", 0.8249, 0.6409, 0.7295], ["O", 0.9968, 0.1893, 0.0776], ["O", 0.1909, 0.2697, 0.7866], ["O", 0.8766, 0.3394, 0.5601], ["O", 0.3109, 0.7743, 0.9841], ["Nb", 0.2276, 0.9669, 0.2201], ["O", 0.1948, 0.9496, 0.9211], ["O", 0.31, 0.056, 0.3052], ["Nb", 0.8414, 0.5022, 0.2701], ["O", 0.795, 0.5372, 0.8869], ["O", 0.4148, 0.4479, 0.3389]]}, "structure_after_r2scan": {"lattice_angstrom": [[12.452, -0.277, 0.14], [-0.277, 12.176, -0.273], [0.14, -0.273, 12.016]], "sites_fractional": [["O", 0.2808, 0.3982, 0.1641], ["O", 0.6083, 0.5853, 0.0147], ["O", 0.783, 0.4087, 0.2085], ["O", 0.9809, 0.0095, 0.8616], ["O", 0.0302, 0.9717, 0.6176], ["O", 0.6719, 0.0911, 0.3689], ["O", 0.2576, 0.0395, 0.0873], ["O", 0.8106, 0.1117, 0.99], ["Nb", 0.8966, 0.0087, 0.5539], ["O", 0.4227, 0.7744, 0.7684], ["Nb", 0.4059, 0.3488, 0.21], ["O", 0.9905, 0.5149, 0.2585], ["O", 0.1498, 0.304, 0.9667], ["Nb", 0.5369, 0.6088, 0.159], ["Nb", 0.628, 0.4921, 0.8855], ["O", 0.5426, 0.4513, 0.5424], ["B", 0.0868, 0.2687, 0.0544], ["O", 0.4027, 0.6414, 0.1303], ["O", 0.9591, 0.5908, 0.8235], ["O", 0.6161, 0.2079, 0.5444], ["B", 0.8545, 0.2424, 0.6476], ["Nb", 0.1355, 0.4647, 0.2222], ["Nb", 0.6716, 0.7614, 0.3393], ["O", 0.8072, 0.423, 0.4271], ["O", 0.6071, 0.7508, 0.1976], ["O", 0.3196, 0.5541, 0.5068], ["Nb", 0.0724, 0.676, 0.7565], ["O", 0.5205, 0.3909, 0.9381], ["O", 0.4033, 0.9711, 0.8601], ["O", 0.6, 0.8785, 0.4299], ["B", 0.7135, 0.3195, 0.2023], ["O", 0.1596, 0.578, 0.6632], ["O", 0.1791, 0.448, 0.3629], ["O", 0.3978, 0.2612, 0.5561], ["Nb", 0.2619, 0.7311, 0.118], ["O", 0.5511, 0.0113, 0.6621], ["B", 0.72, 0.32, 0.7809], ["O", 0.6709, 0.2674, 0.2938], ["O", 0.1357, 0.125, 0.7301], ["B", 0.8505, 0.5757, 0.7999], ["O", 0.4606, 0.2491, 0.0933], ["O", 0.2213, 0.1447, 0.5122], ["O", 0.1531, 0.8292, 0.1074], ["Nb", 0.3476, 0.1372, 0.4265], ["Nb", 0.2417, 0.2091, 0.6652], ["B", 0.2257, 0.2516, 0.9021], ["B", 0.7155, 0.1958, 0.3619], ["O", 0.4619, 0.0576, 0.4686], ["O", 0.5613, 0.1269, 0.91], ["O", 0.5533, 0.573, 0.7826], ["Nb", 0.8076, 0.7106, 0.588], ["O", 0.9898, 0.6811, 0.6066], ["Nb", 0.5408, 0.7024, 0.7028], ["Nb", 0.0917, 0.9633, 0.7572], ["O", 0.7852, 0.8539, 0.3065], ["O", 0.0385, 0.518, 0.4964], ["O", 0.7438, 0.0203, 0.5677], ["O", 0.793, 0.2461, 0.7432], ["O", 0.5249, 0.4528, 0.1754], ["O", 0.7029, 0.335, 0.8942], ["O", 0.0807, 0.9889, 0.2559], ["O", 0.6764, 0.7636, 0.6904], ["Nb", 0.5781, 0.2574, 0.9913], ["B", 0.9788, 0.6052, 0.5198], ["O", 0.073, 0.3371, 0.1462], ["O", 0.8567, 0.852, 0.5826], ["O", 0.9247, 0.0014, 0.4055], ["O", 0.1827, 0.5967, 0.1564], ["O", 0.9139, 0.1544, 0.6199], ["O", 0.6587, 0.3856, 0.7202], ["O", 0.9882, 0.7784, 0.2758], ["B", 0.2369, 0.0554, 0.9766], ["Nb", 0.61, 0.0207, 0.4961], ["O", 0.2212, 0.886, 0.7205], ["O", 0.5386, 0.6191, 0.3377], ["O", 0.4974, 0.6715, 0.5637], ["O", 0.0214, 0.8181, 0.7743], ["O", 0.1912, 0.3512, 0.5973], ["O", 0.3457, 0.1032, 0.6961], ["O", 0.8064, 0.2256, 0.421], ["Nb", 0.9316, 0.0549, 0.0059], ["O", 0.7034, 0.6928, 0.4799], ["O", 0.7619, 0.6281, 0.277], ["Nb", 0.4736, 0.0808, 0.7719], ["O", 0.1894, 0.7152, 0.8449], ["Nb", 0.3061, 0.8446, 0.8446], ["O", 0.3755, 0.2301, 0.3084], ["O", 0.6824, 0.2745, 0.1015], ["O", 0.2662, 0.1555, 0.9357], ["O", 0.8899, 0.6236, 0.4579], ["O", 0.501, 0.2391, 0.7498], ["Nb", 0.5362, 0.3065, 0.6146], ["Nb", 0.1835, 0.4844, 0.5364], ["Nb", 0.4655, 0.5392, 0.4542], ["Nb", 0.9362, 0.9048, 0.2644], ["O", 0.9113, 0.9439, 0.1139], ["B", 0.8252, 0.3269, 0.4749], ["O", 0.3052, 0.8236, 0.2359], ["O", 0.8121, 0.6018, 0.6986], ["O", 0.037, 0.1665, 0.0514], ["O", 0.2636, 0.2951, 0.8055], ["O", 0.8588, 0.3321, 0.5817], ["O", 0.3302, 0.787, 0.9876], ["Nb", 0.2143, 0.9537, 0.208], ["O", 0.1934, 0.9709, 0.9107], ["O", 0.2903, 0.0243, 0.328], ["Nb", 0.8475, 0.5178, 0.3111], ["O", 0.7801, 0.5357, 0.877], ["O", 0.4175, 0.4317, 0.3532]]}, "run_times": ["r²SCAN and HSE06 on the channel's crystal in our DFT code (8 atoms): 26 s on 16 vCPUs (Intel Xeon).", "melt and quench of the insulator on the channel with PET-MAD, 10 runs (219 atoms): 747 to 1,270 s each on 16 vCPUs (AMD EPYC, Intel Xeon).", "r²SCAN relaxation of the stack in our DFT code, 10 runs (219 atoms): 192 to 514 s each on 16 vCPUs (Intel Xeon).", "melt, quench and vibrations of the glass with PET-MAD, on its energy's gradient, 6 runs (109 atoms): 3,939 to 4,280 s each on 4 vCPUs (AMD EPYC).", "r²SCAN relaxation of the glass in our DFT code, 6 runs (109 atoms): 266 to 887 s each on 16 vCPUs (AMD EPYC, Intel Xeon).", "levels of the glass in our DFT code, once with HSE06 and twice with dielectric-dependent PBE0, 6 runs (109 atoms): 284 to 439 s each on 16 vCPUs (AMD EPYC)."]}